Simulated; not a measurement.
{"material": "amorphous Si₀.₉Al₀.₁O₁.₁₉N₀.₅₁ on 4H-SiC", "family": "amorphous insulators on GaN and silicon carbide", "design": {"channel": "4H-SiC", "host": "Si", "guest": "Al", "share": 0.1, "nitrogen": 0.3}, "what": "one cell of amorphous Si₀.₉Al₀.₁O₁.₁₉N₀.₅₁", "formula": "Al5N23O53Si40", "method": "Quenched from the melt with the learned potential PET-MAD, which also gave the vibrations, and relaxed with its cell in r²SCAN (our DFT code). The gap with vibrations is from one snapshot, so its difference from the gap at rest is noisy. A gap is at Γ. It passes over one filled level for every 20 anions, and up to as many empty ones that are spread over fewer than ten atoms. The optical permittivity is from r²SCAN in VASP.", "check_against_measurements": {"summary": "Barriers for holes were compared with 18 photoemission values from three groups, mostly of simple oxides on GaN. A change of insulator within one group's values was 0.63 eV off, against 1.03 eV for predicting no change, but among the metal oxides alone it was hardly better than predicting no change. Barriers for electrons failed the same check (1.6 eV off, no better than no change), and oxynitrides, the interface's own dipole and the other properties are unchecked.", "properties": {"barrier for holes": {"bar": "missed, with an error in a change of 0.63 eV, where 0.5 was allowed and predicting no change gives 1.03", "least_change_taken_as_resolved": "0.65 eV"}}, "failed": {"barrier for electrons": "an error in a change of 1.63 eV, against a bar of 0.50 and 1.60 for predicting no change"}}, "known_limit": "Against 12 measured cases on GaN and SiC, ten of this method's conduction edges were within about 0.8 eV, as often high as low. MgO's was about 3 eV too low, and that of an oxide of Al and Ti 1.5 eV too high. So a change in the barrier for electrons between insulators was no better than predicting none.", "caveats": ["By our own rule, a cell is partly crystallised if its cations' strongest Bragg peak is over half a perfect crystal's. Glassy ones have 0.15 to 0.4 of it, and some lie between.", "The hybrid's gaps of these glasses can miss those of real films by about 2 eV either way. Silica's is 9.9 eV against a measured 8.9 (Afanas'ev and Stesmans, 2000), and MgO's barriers on GaN are 2.3 eV for holes and 0.1 for electrons, against a measured 1.2 and 2.8 (Supardan and colleagues, 2019)."], "quench_ps": 13.8, "partly_crystallised": false, "density_g_cm3": 2.464, "optical_permittivity_zz": 2.594, "gap_ev": {"r2scan": 4.361, "hse06": 5.309, "dielectric_dependent_pbe0": 7.333, "dielectric_dependent_pbe0_with_vibrations": 6.739}, "cations": {"Al": {"anions_around": 4.0, "median_bond_angstrom": 1.768}, "Si": {"anions_around": 4.0, "median_bond_angstrom": 1.654}}, "largest_force_left_ev_angstrom": 0.028, "structure_from_learned_potential": {"lattice_angstrom": [[11.804, 0.0, 0.0], [0.0, 11.804, 0.0], [0.0, 0.0, 11.804]], "sites_fractional": [["O", 0.4948, 0.751, 0.325], ["O", 0.9766, 0.8362, 0.915], ["O", 0.7359, 0.5317, 0.242], ["Si", 0.3644, 0.5601, 0.8864], ["Si", 0.1889, 0.7399, 0.1494], ["Si", 0.7727, 0.9179, 0.3446], ["Si", 0.7054, 0.6741, 0.7313], ["O", 0.6078, 0.4961, 0.4157], ["O", 0.1452, 0.4872, 0.2995], ["N", 0.8611, 0.948, 0.2444], ["Si", 0.1699, 0.3912, 0.2065], ["Si", 0.3404, 0.2444, 0.8618], ["Si", 0.2633, 0.0161, 0.8156], ["Si", 0.5316, 0.7456, 0.9232], ["O", 0.8666, 0.407, 0.751], ["O", 0.7938, 0.2581, 0.926], ["Si", 0.1634, 0.6414, 0.7729], ["N", 0.3769, 0.522, 0.0278], ["Si", 0.227, 0.7396, 0.5386], ["O", 0.6518, 0.0889, 0.901], ["O", 0.8775, 0.1781, 0.2052], ["Si", 0.8832, 0.7231, 0.4175], ["Si", 0.3659, 0.2708, 0.3053], ["O", 0.9284, 0.8731, 0.6689], ["Si", 0.8911, 0.0499, 0.1556], ["O", 0.936, 0.2465, 0.5929], ["Si", 0.6926, 0.8429, 0.5231], ["O", 0.4939, 0.3238, 0.0689], ["N", 0.337, 0.7276, 0.4453], ["N", 0.547, 0.3734, 0.624], ["O", 0.7294, 0.2357, 0.7086], ["O", 0.5349, 0.6874, 0.0501], ["Si", 0.6524, 0.9529, 0.8913], ["N", 0.2553, 0.7101, 0.6748], ["O", 0.1213, 0.4275, 0.084], ["O", 0.2556, 0.2761, 0.7577], ["O", 0.763, 0.9046, 0.8369], ["Si", 0.7333, 0.1508, 0.9933], ["N", 0.3308, 0.7021, 0.1769], ["O", 0.149, 0.2208, 0.5671], ["N", 0.4033, 0.6994, 0.8689], ["O", 0.6086, 0.345, 0.2528], ["Si", 0.3408, 0.7738, 0.3046], ["Si", 0.4799, 0.2695, 0.5253], ["Si", 0.0092, 0.593, 0.5777], ["Si", 0.8714, 0.5182, 0.2589], ["O", 0.3735, 0.2063, 0.5848], ["Si", 0.3689, 0.0547, 0.2247], ["O", 0.1219, 0.637, 0.498], ["O", 0.0232, 0.0446, 0.1046], ["O", 0.6394, 0.9522, 0.3014], ["O", 0.0025, 0.0394, 0.5494], ["Si", 0.615, 0.4811, 0.2829], ["O", 0.979, 0.4594, 0.5552], ["Si", 0.1531, 0.1406, 0.2963], ["Si", 0.1348, 0.9841, 0.154], ["Si", 0.5295, 0.8916, 0.349], ["N", 0.3977, 0.929, 0.2886], ["N", 0.7491, 0.7736, 0.4006], ["O", 0.1065, 0.642, 0.1022], ["O", 0.4696, 0.2692, 0.8206], ["O", 0.6989, 0.7825, 0.6462], ["O", 0.5084, 0.5427, 0.2164], ["Si", 0.7595, 0.3219, 0.8107], ["Al", 0.6001, 0.5152, 0.5588], ["O", 0.8203, 0.0559, 0.0346], ["O", 0.0331, 0.1869, 0.3909], ["O", 0.3316, 0.1102, 0.8882], ["N", 0.311, 0.3586, 0.2013], ["O", 0.8352, 0.6765, 0.791], ["O", 0.3438, 0.9087, 0.7877], ["Si", 0.8881, 0.3728, 0.6061], ["O", 0.6242, 0.6837, 0.8396], ["N", 0.1795, 0.7536, 0.8651], ["N", 0.4556, 0.1705, 0.2381], ["Si", 0.5267, 0.3836, 0.7709], ["Si", 0.0343, 0.5318, 0.0581], ["O", 0.7653, 0.3707, 0.5461], ["O", 0.1516, 0.978, 0.8839], ["Al", 0.9263, 0.5554, 0.806], ["N", 0.5475, 0.859, 0.4923], ["O", 0.4228, 0.3318, 0.4132], ["N", 0.0424, 0.5992, 0.7144], ["O", 0.2327, 0.0666, 0.6924], ["O", 0.6505, 0.4008, 0.8321], ["Si", 0.9181, 0.9291, 0.5456], ["Al", 0.9538, 0.2677, 0.2843], ["O", 0.8961, 0.6606, 0.5439], ["Si", 0.1083, 0.8562, 0.9354], ["Al", 0.095, 0.6194, 0.3398], ["Si", 0.029, 0.1694, 0.5296], ["Si", 0.5598, 0.2523, 0.1659], ["N", 0.9712, 0.8402, 0.4366], ["N", 0.7813, 0.9587, 0.4982], ["N", 0.9405, 0.6271, 0.3269], ["Si", 0.3081, 0.7788, 0.7973], ["Si", 0.6691, 0.276, 0.5881], ["O", 0.2644, 0.1915, 0.361], ["N", 0.5967, 0.194, 0.504], ["Si", 0.1, 0.8746, 0.3828], ["N", 0.5442, 0.8845, 0.9337], ["N", 0.2428, 0.0838, 0.1665], ["O", 0.5118, 0.6342, 0.5615], ["O", 0.9213, 0.5161, 0.1306], ["N", 0.1657, 0.7649, 0.2962], ["Al", 0.884, 0.8315, 0.8016], ["Si", 0.3704, 0.3827, 0.0681], ["O", 0.9943, 0.5352, 0.9302], ["O", 0.4477, 0.4873, 0.805], ["O", 0.1761, 0.8623, 0.5009], ["Si", 0.4787, 0.7293, 0.4755], ["O", 0.6977, 0.5591, 0.6616], ["O", 0.1024, 0.2661, 0.2283], ["Si", 0.4412, 0.6168, 0.1209], ["Si", 0.2542, 0.1937, 0.6476], ["O", 0.2375, 0.5411, 0.8342], ["O", 0.9031, 0.3975, 0.3165], ["O", 0.3014, 0.3184, 0.9686], ["O", 0.6567, 0.1845, 0.1015], ["N", 0.1569, 0.8617, 0.0784], ["N", 0.1178, 0.9948, 0.3043]]}, "structure_after_r2scan": {"lattice_angstrom": [[11.91, -0.135, -0.012], [-0.135, 11.733, 0.038], [-0.012, 0.038, 11.712]], "sites_fractional": [["O", 0.4923, 0.7516, 0.326], ["O", 0.9776, 0.8305, 0.9154], ["O", 0.7384, 0.5325, 0.237], ["Si", 0.3641, 0.5581, 0.8839], ["Si", 0.1903, 0.7409, 0.1498], ["Si", 0.7728, 0.916, 0.3417], ["Si", 0.7046, 0.673, 0.7327], ["O", 0.6132, 0.5013, 0.415], ["O", 0.1448, 0.4865, 0.2991], ["N", 0.8612, 0.9442, 0.2408], ["Si", 0.172, 0.392, 0.2049], ["Si", 0.3415, 0.243, 0.8623], ["Si", 0.2615, 0.0146, 0.8134], ["Si", 0.5316, 0.7462, 0.9198], ["O", 0.8648, 0.4083, 0.7512], ["O", 0.7931, 0.2641, 0.9301], ["Si", 0.1624, 0.6379, 0.7749], ["N", 0.3782, 0.5228, 0.0273], ["Si", 0.2259, 0.7399, 0.5388], ["O", 0.6541, 0.0918, 0.9005], ["O", 0.8814, 0.177, 0.2043], ["Si", 0.8829, 0.7208, 0.4165], ["Si", 0.3656, 0.2733, 0.3067], ["O", 0.9265, 0.8716, 0.6687], ["Si", 0.8927, 0.0491, 0.1536], ["O", 0.9363, 0.2436, 0.5984], ["Si", 0.6937, 0.8416, 0.5226], ["O", 0.4947, 0.3257, 0.0696], ["N", 0.3359, 0.7293, 0.4473], ["N", 0.5483, 0.3732, 0.6237], ["O", 0.725, 0.2362, 0.7113], ["O", 0.5333, 0.6933, 0.0502], ["Si", 0.6556, 0.9553, 0.888], ["N", 0.2528, 0.7096, 0.6754], ["O", 0.1244, 0.4279, 0.0809], ["O", 0.2582, 0.2766, 0.7578], ["O", 0.7671, 0.9087, 0.8384], ["Si", 0.733, 0.1536, 0.9964], ["N", 0.3302, 0.7027, 0.1773], ["O", 0.1485, 0.2254, 0.5687], ["N", 0.404, 0.6985, 0.8652], ["O", 0.6086, 0.348, 0.2541], ["Si", 0.3398, 0.7762, 0.3055], ["Si", 0.4797, 0.2691, 0.5256], ["Si", 0.0088, 0.5916, 0.5766], ["Si", 0.8716, 0.5155, 0.2578], ["O", 0.3721, 0.206, 0.5837], ["Si", 0.3659, 0.0568, 0.2278], ["O", 0.1209, 0.6368, 0.4967], ["O", 0.023, 0.0437, 0.1012], ["O", 0.6408, 0.9499, 0.2986], ["O", 0.0052, 0.0391, 0.5504], ["Si", 0.6168, 0.4849, 0.2813], ["O", 0.981, 0.4564, 0.5545], ["Si", 0.153, 0.1419, 0.2963], ["Si", 0.1335, 0.9858, 0.1523], ["Si", 0.5298, 0.8927, 0.3491], ["N", 0.398, 0.9303, 0.2911], ["N", 0.7502, 0.771, 0.4011], ["O", 0.105, 0.6416, 0.1069], ["O", 0.4703, 0.2671, 0.8219], ["O", 0.6981, 0.7826, 0.6477], ["O", 0.5101, 0.5454, 0.2162], ["Si", 0.7569, 0.3242, 0.8126], ["Al", 0.5975, 0.5174, 0.558], ["O", 0.819, 0.0583, 0.0341], ["O", 0.0329, 0.1889, 0.3926], ["O", 0.3296, 0.1082, 0.8883], ["N", 0.3113, 0.3604, 0.2019], ["O", 0.8332, 0.6767, 0.7927], ["O", 0.3418, 0.909, 0.7866], ["Si", 0.8887, 0.37, 0.607], ["O", 0.6238, 0.6802, 0.8413], ["N", 0.181, 0.7494, 0.8692], ["N", 0.4536, 0.1737, 0.2403], ["Si", 0.5268, 0.3834, 0.7715], ["Si", 0.0361, 0.5298, 0.0582], ["O", 0.7683, 0.3664, 0.5445], ["O", 0.1498, 0.9749, 0.8805], ["Al", 0.925, 0.5582, 0.8069], ["N", 0.5502, 0.8584, 0.4927], ["O", 0.424, 0.3351, 0.4142], ["N", 0.0407, 0.6004, 0.7142], ["O", 0.2305, 0.0662, 0.6899], ["O", 0.6495, 0.402, 0.8337], ["Si", 0.9186, 0.9286, 0.5445], ["Al", 0.9558, 0.2682, 0.285], ["O", 0.8953, 0.655, 0.5429], ["Si", 0.1085, 0.8523, 0.9355], ["Al", 0.0942, 0.6186, 0.3372], ["Si", 0.0292, 0.1712, 0.532], ["Si", 0.5595, 0.2539, 0.1675], ["N", 0.9719, 0.8387, 0.4374], ["N", 0.7838, 0.9581, 0.4954], ["N", 0.9407, 0.627, 0.3243], ["Si", 0.3075, 0.7776, 0.7978], ["Si", 0.668, 0.2759, 0.5884], ["O", 0.2646, 0.1911, 0.363], ["N", 0.5936, 0.1937, 0.5045], ["Si", 0.1002, 0.8745, 0.3838], ["N", 0.545, 0.886, 0.9238], ["N", 0.2426, 0.0851, 0.1666], ["O", 0.5067, 0.6316, 0.5614], ["O", 0.9245, 0.5069, 0.1304], ["N", 0.1677, 0.7661, 0.2971], ["Al", 0.8836, 0.8321, 0.8034], ["Si", 0.3725, 0.3829, 0.0686], ["O", 0.9965, 0.5386, 0.9297], ["O", 0.4463, 0.4849, 0.8035], ["O", 0.1774, 0.8635, 0.5015], ["Si", 0.4762, 0.7297, 0.4768], ["O", 0.6955, 0.5588, 0.661], ["O", 0.1036, 0.266, 0.2276], ["Si", 0.441, 0.6194, 0.1213], ["Si", 0.2537, 0.195, 0.6467], ["O", 0.237, 0.5368, 0.8331], ["O", 0.9005, 0.3951, 0.3191], ["O", 0.3036, 0.3163, 0.9695], ["O", 0.6549, 0.1856, 0.1037], ["N", 0.1559, 0.8622, 0.0788], ["N", 0.1162, 0.9958, 0.3043]]}, "run_times": ["r²SCAN and HSE06 on the channel's crystal in our DFT code (8 atoms): 8 s on 16 vCPUs (Intel Xeon).", "melt, quench and vibrations of the glass with PET-MAD, 6 runs (121 atoms): 1,968 to 2,342 s each on 4 vCPUs (AMD EPYC).", "r²SCAN relaxation of the glass in our DFT code, 6 runs (121 atoms): 79 to 375 s each on 16 vCPUs (AMD EPYC, Intel Xeon).", "levels of the glass in our DFT code, once with HSE06 and twice with dielectric-dependent PBE0, 6 runs (121 atoms): 205 to 461 s each on 16 vCPUs (AMD EPYC, Intel Xeon).", "melt and quench of the insulator on the channel with PET-MAD, 10 runs (289 atoms): 1,358 to 1,870 s each on 16 vCPUs (AMD EPYC).", "r²SCAN relaxation of the stack in our DFT code, 10 runs (385 atoms): 147 to 444 s each on 16 vCPUs (AMD EPYC, Intel Xeon)."]}